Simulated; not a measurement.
{"formula": "Ca2PdPt4Ga3", "space_group": "P-4m2", "property": "relaxed structure and formation energy", "method": {"name": "r²SCAN", "program": "our DFT code", "known_error": "On alloys and other crystals with few anions or none in our tests, it missed measured formation enthalpies by 0.05 eV per atom and volumes by 1.5% on average. Its competing phases and elements may have used any of our builds. Put on one zero, their energies agreed within 0.13 meV per atom in nine of ten, but about one magnetic run in fifty ended in another state."}, "notes": ["A learned potential took the relaxation's first steps, and DFT finished it. No distortion of lower symmetry was looked for, except any that an order of spins or orbitals brings, so the crystal may be unstable against one.", "The values with spin–orbit coupling rest on a further run, with no atom moved. All the others leave it out. In our tests on six compounds, our DFT code and VASP differed by 0.01 eV per atom on average in the coupling's effect on the formation energy.", "The hull is built from a list of measured and predicted phases of these elements, in the same method. Most of those were relaxed by a learned potential and then loosely by DFT, which in a few left the potential's cell as it was.", "In our tests the cohesive energies of 22 transition metals missed by 0.4 eV per atom on average, and a compound carries its elements' errors in proportion.", "The states at the Fermi level are averaged over about 0.1 eV.", "A label such as Pt1 counts that element's sites, in the structure's order.", "The formation energy is relative to fcc Ca, fcc Pd (ferromagnetic in r²SCAN, unlike the real metal; the moments lower that metal by about 10 meV per Pd atom), fcc Pt and α-Ga.", "Our list of phases has no other structure of this formula, so none was compared."], "structure": {"cell": {"a": 4.072, "c": 11.179}, "sites": [["Ca", "2g", 0, 0.5, 0.2431], ["Pd", "1a", 0, 0, 0], ["Pt", "1c", 0.5, 0.5, 0.5], ["Pt", "1d", 0, 0, 0.5], ["Pt", "2g", 0, 0.5, 0.8476], ["Ga", "1b", 0.5, 0.5, 0], ["Ga", "2g", 0, 0.5, 0.6316]], "relaxed_in": "r²SCAN", "before_relaxation": {"source": "a calculated one from the Alexandria database", "space_group": "P-4m2", "cell": {"a": 4.111, "c": 11.261}, "sites": [["Ca", "2g", 0, 0.5, 0.2421], ["Pd", "1a", 0, 0, 0], ["Pt", "1c", 0.5, 0.5, 0.5], ["Pt", "1d", 0, 0, 0.5], ["Pt", "2g", 0, 0.5, 0.8476], ["Ga", "1b", 0.5, 0.5, 0], ["Ga", "2g", 0, 0.5, 0.6315]]}}, "values": {"formation_energy_eV_per_atom": -0.88, "energy_above_hull_meV_per_atom": 64, "cohesive_energy_eV_per_atom": 4.83, "band_gap_eV": 0.0, "states_at_fermi_level_per_eV_per_atom": 0.46, "unenhanced_sommerfeld_coefficient_mJ_per_K2_per_mol_of_atoms": 1.08, "density_g_per_cm3": 10.54, "volume_Å3_per_atom": 18.54, "magnetic_order": "none", "formation_energy_with_spin_orbit_eV_per_atom": -0.853, "band_gap_with_spin_orbit_eV": 0.0, "states_at_fermi_level_with_spin_orbit_per_eV_per_atom": 0.44, "dimensions_of_bonding": 3, "is_polar": false, "nearest_neighbours_Å": {"Pt–Ga": 2.42, "Pd–Pt": 2.65, "Ca–Pt": 3.05}, "neighbours": {"Ca": "8 Pt (4 at 3.05 and 4 at 3.52 Å), 6 Ga (4 at 3.20 and 2 at 3.40 Å) and 2 Pd at 3.40 Å", "Pd": "4 Pt at 2.65 Å, 4 Ga at 2.88 Å and 4 Ca at 3.40 Å [distorted cuboctahedron]", "Pt1 and Pt2": "4 Ga at 2.51 Å, 4 Pt at 2.88 Å and 4 Ca at 3.52 Å [distorted cuboctahedron]", "Pt3": "3 Ga (1 at 2.42 and 2 at 2.65 Å), 2 Pd at 2.65 Å and 4 Ca at 3.05 Å", "Ga1": "4 Pt at 2.65 Å, 4 Pd at 2.88 Å and 4 Ca at 3.40 Å [distorted cuboctahedron]", "Ga2": "5 Pt (1 at 2.42 and 4 at 2.51 Å) and 4 Ca at 3.20 Å"}, "lowest_mixture_of_other_formulas": [{"formula": "CaPt2Ga", "space_group": "R-3m", "share_of_atoms": 0.533, "formation_energy_eV_per_atom": -1.009, "structure_is_by_analogy": true}, {"formula": "CaPt3Ga2", "space_group": "P6/mmm", "share_of_atoms": 0.2, "formation_energy_eV_per_atom": -0.938, "structure_is_from": "OQMD"}, {"formula": "CaPd6Ga4", "space_group": "P-6m2", "share_of_atoms": 0.183, "formation_energy_eV_per_atom": -0.76, "structure_is_from": "Alexandria"}, {"formula": "CaPt2Ga2", "space_group": "P4/nmm", "share_of_atoms": 0.083, "formation_energy_eV_per_atom": -0.955, "structure_is_from": "OQMD"}], "energy_above_that_mixture_meV_per_atom": 64}, "notes_on_the_results": {"notes": ["No lower state came from starting with parallel or opposed spins."]}, "run_times": {"relaxation_and_ground_state": ["The learned potential PET-MAD, first guess at the structure, which DFT may not use (10 atoms): 12 s on 4 vCPUs (AMD EPYC).", "Our DFT code, r²SCAN single point, 8 runs (10 atoms): from 9 s (50 k-points, spin-polarised) to 73 s (196 k-points, spin-polarised, light settings) on 4 vCPUs, summing to 3.4 min.", "Our DFT code, r²SCAN single point, 3 runs (20 atoms, spin-polarised, light settings): from 19 s (128 k-points) to 24 s (98 k-points) on 16 vCPUs (AMD EPYC), summing to 63 s.", "Our DFT code, r²SCAN relaxation (10 atoms, 196 k-points, 5 steps): 28 s on 4 vCPUs (AMD EPYC).", "Our DFT code, r²SCAN single point with band energies (10 atoms, 256 k-points, bands at 115 k-points): 15 s on 16 vCPUs (AMD EPYC).", "Our DFT code, r²SCAN single point with density of states (10 atoms, 147 k-points, 1,176-point k-mesh for the density of states): 39 s on 4 vCPUs (AMD EPYC).", "Our DFT code, r²SCAN+SOC single point with density of states (10 atoms, 147 k-points, 1,176-point k-mesh for the density of states): 48 s on 16 vCPUs (AMD EPYC).", "Together these used 52 vCPU-minutes."]}}